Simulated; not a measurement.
{"material": "amorphous Zn₆₀Sn₄₀ oxide", "nominal_atomic_percent": {"O": 58.33, "Sn": 16.67, "Zn": 25.0}, "how_its_cells_were_made": "The learned potential PET-MAD-S 1.6 cooled 6 melts of about 102 atoms (starting temperature 3100 to 3500 K) at 68 to 77 K/ps, with its pressure corrected to DFT's, to 45% of their starting temperature, and then to 300 K in a few ps. VASP, in r²SCAN+rVV10 without spin, then relaxed each glass's atoms and volume at 0 K. Springs kept the hot anions from pairing. So fast a quench leaves more disorder than a real glass has, and the composition may really crystallise or unmix.", "cell": "Number 2 of 6. One cell's values scatter about the glass's.", "atoms_in_the_cell": {"O": 60, "Sn": 17, "Zn": 26}, "structure": {"method": "A learned potential's quench, last relaxed in r²SCAN+rVV10 by our DFT code.", "cubic_cell_side_angstrom": 10.778, "positions_angstrom": {"O": [[2.95, 10.55, 10.22], [3.11, 2.58, 6.2], [5.52, 9.96, 9.46], [0.15, 10.72, 10.2], [4.19, 8.8, 2.37], [0.34, 5.26, 8.82], [7.26, 4.2, 8.57], [3.42, 8.12, 4.95], [7.15, 8.73, 7.21], [9.1, 4.35, 0.16], [0.57, 7.59, 10.33], [0.5, 2.33, 0.72], [1.8, 2.74, 9.14], [6.21, 8.21, 0.48], [8.03, 0.61, 8.04], [5.03, 3.74, 3.64], [9.28, 6.35, 6.97], [1.11, 9.75, 5.02], [2.85, 5.38, 4.37], [5.01, 0.25, 1.25], [8.52, 7.0, 9.5], [9.83, 2.61, 8.59], [9.27, 1.42, 2.51], [6.0, 6.65, 9.24], [3.56, 3.09, 1.18], [7.62, 1.73, 10.72], [7.2, 9.6, 2.81], [1.39, 2.54, 3.5], [0.24, 1.48, 6.2], [8.23, 6.59, 1.58], [3.51, 5.05, 7.07], [6.32, 4.39, 0.63], [3.72, 0.62, 3.82], [5.3, 0.82, 6.94], [5.36, 6.46, 3.85], [9.96, 8.97, 7.61], [8.78, 9.91, 5.31], [7.85, 1.43, 5.28], [8.55, 4.0, 5.65], [4.04, 8.26, 7.52], [3.23, 5.35, 9.67], [5.71, 6.27, 6.57], [1.2, 10.35, 2.3], [8.05, 6.6, 4.74], [6.23, 1.41, 3.21], [10.5, 7.48, 4.75], [3.24, 7.96, 10.28], [4.65, 2.07, 9.22], [1.38, 7.28, 7.44], [9.72, 9.2, 2.14], [5.9, 3.66, 6.08], [2.62, 10.64, 7.14], [8.32, 9.5, 10.33], [0.48, 4.41, 5.99], [0.94, 4.94, 0.76], [3.67, 6.01, 1.57], [5.81, 9.74, 5.1], [10.42, 4.77, 3.26], [7.75, 4.0, 2.99], [1.61, 7.38, 2.35]], "Sn": [[5.35, 10.28, 3.19], [4.62, 5.05, 5.25], [4.43, 9.3, 0.37], [7.45, 5.38, 10.16], [6.94, 8.49, 9.26], [10.39, 7.14, 8.59], [9.84, 5.49, 5.01], [0.48, 8.73, 3.29], [2.17, 6.45, 0.3], [8.02, 8.58, 1.33], [2.31, 8.75, 6.47], [4.27, 6.45, 8.3], [8.79, 8.05, 5.99], [6.88, 2.93, 4.42], [3.45, 7.06, 3.24], [0.04, 3.64, 9.97], [7.04, 10.75, 6.44]], "Zn": [[10.22, 2.87, 3.13], [1.72, 1.21, 10.42], [4.07, 0.1, 8.49], [5.33, 8.04, 5.83], [7.92, 2.4, 8.94], [10.44, 10.51, 6.27], [1.61, 5.23, 7.35], [1.75, 0.66, 3.75], [4.86, 4.57, 1.79], [1.77, 3.45, 1.82], [3.81, 0.81, 5.7], [5.89, 1.11, 10.46], [8.3, 0.23, 3.62], [9.39, 10.64, 9.12], [1.97, 3.65, 4.95], [7.35, 5.1, 6.87], [4.42, 2.04, 2.54], [9.89, 5.52, 1.58], [7.13, 5.95, 3.11], [3.54, 3.43, 9.99], [1.69, 1.86, 7.39], [10.41, 0.37, 1.31], [4.84, 2.74, 7.42], [1.45, 9.28, 10.23], [9.81, 2.9, 6.67], [7.76, 2.98, 1.33]]}}, "density": {"method": "The volume that VASP's r²SCAN+rVV10 gave after the learned potential's quench.", "known_error": "It was 4% from the measured density (root mean square) in 45 oxide glasses and dense films.", "g_per_cm3": 6.2}, "thermal_conductivity": {"method": "Calculated by the harmonic theory of Allen and Feldman, in r²SCAN+rVV10 without spin, by our plane-wave PAW DFT code. That relaxed the cell's atoms again at its volume, to 0.003 eV/Å, and found its force constants by perturbation theory, at 500 eV and Γ. They were interpolated to 4×4×4 wavevectors, with the long-ranged forces of the Born charges. A mode's diffusivity sums its couplings to the others by the heat flux, and we gave that sum's delta function a Gaussian's standard deviation of 0.96 meV, which is four spacings of the lower half of the modes. The modes have Bose–Einstein statistics, and the structure is frozen at every temperature. Anharmonicity, the long free paths of sound waves, any electrons' heat and a film's interfaces are left out.", "known_error": "It usually reads low, and it failed its check on films. For about 55 bulk oxide glasses at room temperature, it gave a median 0.8 of the measured value, and 0.65 to 1.1 for eight in ten. About a quarter of those were measured as diffusivities, which we multiplied by our own heat capacities. For 19 oxide and nitride films the median was 0.8 too, but that range was 0.5 to 1.6, and it predicted the changes between one laboratory's films no better than assuming none. In–Zn and In–Ga–Zn oxides read 0.45 to 0.75, and no oxide of Hf or Zr could be checked. Other temperatures are nearly unchecked, and the cold values can be much lower still, as Si₃N₄'s was at 100 K.", "at_300_k_w_per_m_k": 0.82, "along_x_y_and_z_at_300_k_w_per_m_k": [0.746, 0.841, 0.873], "by_temperature_w_per_m_k": {"100 K": 0.469, "150 K": 0.612, "200 K": 0.708, "250 K": 0.774, "300 K": 0.82, "400 K": 0.875, "500 K": 0.905, "600 K": 0.923}}, "dielectric_response": {"method": "Perturbation theory in r²SCAN+rVV10 by our DFT code, on a shifted 2×2×2 mesh, with the ions' part from the harmonic modes at Γ. One soft mode can dominate that part in a cell.", "known_error": "These weren't themselves checked against measurements. In 356 oxide cells both constants were a median 2% above those of a method in VASP, whose static constant erred by about 25% against measured oxides. That one was 1.6 to 1.8 times too high for five of nine films with much La or Zr, and only 0.4 to 0.6 of the four highest measured constants, those of Nb₂O₅, SrTa₂O₆, LaLuO₃ and a bismuth borate.", "electronic_dielectric_constant": 4.35, "static_dielectric_constant": 21.9, "mean_born_charges_e": {"O": -2.08, "Sn": 4.02, "Zn": 2.17}}, "run_times": ["r²SCAN+rVV10 relaxation, perturbation theory with a field and Allen–Feldman sums in our DFT code (103 atoms): 783 s on 16 vCPUs (AMD EPYC)."]}